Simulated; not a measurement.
{"series": "MoO* → Mo* + O* on Mo(110)", "what_changes": "the layer that covers the face", "about": "These values are gathered from the members' own records, and the series may have further members that aren't given here. A pair of members is compared in the methods that have both. The methods disagree on it if two put it in opposite orders, each by more than any stated margin, and it's otherwise too close to tell if one is within that margin. Signs are counted likewise. A percentage is null where the mean size is within the margin. Agreement between methods doesn't show that they're right.", "quantities": [{"quantity": "the top above the reactants, in eV", "methods_and_checks": ["Plane-wave PAW DFT. rev-vdW-DF2 made the structures and vibrations, from starts that learned potentials proposed, and r²SCAN+rVV10, optB88-vdW and RPBE are single points on those structures. optB88-vdW is close kin to rev-vdW-DF2, so their agreement shows little. RPBE has no dispersion, so it binds large fragments too weakly, to the slab and to each other. A star marks what is adsorbed. Energies are electronic, with no zero-point energy unless they say so. PET-MAD ran with D3 dispersion. A covered cell keeps its whole layer, and no barrier to getting through that is counted. Against 15 barriers of small molecules on Ru, Rh, Ir and NiAl, derived from measurements (three are those of functionals that match molecular beams, one of them RPBE), the mean absolute error was 0.41 eV (46% of the mean size) in rev-vdW-DF2, 0.50 (55%) in r²SCAN+rVV10, 0.35 (39%) in optB88-vdW and 0.16 (18%) in RPBE. On average rev-vdW-DF2 put the 7 from the gas 0.56 eV (77%) too low, the 5 splittings on the surface 0.29 eV (31%) too low and the 3 recombinations 0.28 eV (22%) too high. In rev-vdW-DF2, 29 differences between them of over 0.2 eV (0.87 on average) were 58% off, and 86% had the right sign. So rev-vdW-DF2 missed our pass mark (0.2 eV and 25%, with differences under 50% off and 85% right in sign). RPBE met it. Trends between faces are barely tested. No measured case had a halogen, a precursor or a large ligand, or was on Mo or a silicide. That check is of clean faces. Among spectators only two values were checked, water's binding among O on Ru and CO's barrier to burning among O on Rh (with 0.44 of a layer, against the measured 0.5), and the mean absolute error was 0.18 eV (20% of the mean size) in rev-vdW-DF2, 0.33 (37%) in r²SCAN+rVV10, 0.18 (21%) in optB88-vdW and 0.27 (30%) in RPBE. These are too few for a pass."], "members": [{"member": "none", "rev-vdW-DF2": 0.19, "r²SCAN+rVV10": 0.21, "optB88-vdW": 0.16, "RPBE": 0.13}, {"member": "C*, 8 in the cell, or 7.1 a nm²", "note": "On the lowest proposed path DFT couldn't converge this step's saddle, so the barrier is only an estimate, which may be too high or too low. Its own record lists doubts. ", "rev-vdW-DF2": 0.92, "r²SCAN+rVV10": 0.96, "optB88-vdW": 0.92, "RPBE": 0.96}, {"member": "O*, 12 in the cell, or 10.7 a nm²", "note": "Its own record lists doubts. ", "rev-vdW-DF2": 0.9, "r²SCAN+rVV10": 1.0, "optB88-vdW": 0.91, "RPBE": 1.07}], "agreement": {"margin": 0.05, "all methods but RPBE": {"on_each_member's_sign": {"agree": 3, "disagree": 0}, "on_each_pair's_order": {"agree": 2, "disagree": 0, "too_close_to_tell": 1}}, "all methods": {"on_each_member's_sign": {"agree": 3, "disagree": 0}, "on_each_pair's_order": {"agree": 2, "disagree": 0, "too_close_to_tell": 1}}, "r²SCAN+rVV10 against rev-vdW-DF2": {"on_each_member's_sign": {"agree": 3, "disagree": 0}, "on_each_pair's_order": {"agree": 2, "disagree": 0, "too_close_to_tell": 1}, "mean_difference": 0.0533, "mean_absolute_difference_as_percent_of_the_mean_size": 8.0, "mean_absolute_difference_in_changes_between_members_as_percent_of_their_mean_size": 11.0}, "optB88-vdW against rev-vdW-DF2": {"on_each_member's_sign": {"agree": 3, "disagree": 0}, "on_each_pair's_order": {"agree": 2, "disagree": 0, "too_close_to_tell": 1}, "mean_difference": -0.00667, "mean_absolute_difference_as_percent_of_the_mean_size": 2.0, "mean_absolute_difference_in_changes_between_members_as_percent_of_their_mean_size": 5.5}, "RPBE against rev-vdW-DF2": {"on_each_member's_sign": {"agree": 3, "disagree": 0}, "on_each_pair's_order": {"agree": 2, "disagree": 0, "too_close_to_tell": 1}, "mean_difference": 0.05, "mean_absolute_difference_as_percent_of_the_mean_size": 13.4, "mean_absolute_difference_in_changes_between_members_as_percent_of_their_mean_size": 31.5}}}]}